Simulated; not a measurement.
{"formula": "ZrMnIr", "space_group": "Imma", "property": "surface energy and work function", "of": {"face": "(1 0 1)", "termination": "half a plane of Mn, with Zr at 0.54 Å beneath it as cut"}, "method": {"name": "r²SCAN on a slab", "program": "dft", "known_error": "In our r²SCAN tests on four faces of Fe and Ni, work functions were 0.25 to 1.0 eV too low, and Fe's mean surface energy matched measurement; other magnets' are untested."}, "notes": ["The slab was started in the crystal's magnetic order, and no other was tried at the face.", "The surface stress is rough: in our test on one face of a metal, it went from 0.8 to 1.9 N/m with the mesh and the thickness.", "The moments are sizes, for each element's outermost atoms, however deep those lie. Each is within a sphere whose radius is about 0.4 of its atom's shortest bond, so a change in that bond at the face changes the value by that alone.", "The cut leaves half of one plane on each side, and a face that ends in a whole plane can have very different values.", "The cut breaks 21.1 Zr–Mn (2.99 to 3.09 Å), 16.9 Zr–Ir (2.99 to 3.00 Å), 12.7 Zr–Zr (3.09 to 3.27 Å), 8.4 Mn–Ir (2.57 Å) and 4.2 Mn–Mn (2.46 Å) bonds per nm², for the two new faces together.", "The slab is bare and stoichiometric. A learned potential (PET-OMat) chose its cut and starting positions, from which r²SCAN relaxed it. A reconstruction may have been missed, and no other thickness was tried.", "The values leave out spin–orbit coupling.", "The remaining notes are on the crystal's structure and ground state.", "r²SCAN can give a metal moments that are too large, or that the real one lacks, and can choose the wrong order.", "r²SCAN's large moments on Mn made several metals' volumes over 5% too large in our tests."], "caution": "The crystal's structure or ground state is in some doubt; see the notes after the results.", "values": {"surface_energy_J_per_m2": 2.36, "work_function_eV": 3.52, "tensile_surface_stress_averaged_over_directions_N_per_m": 0.8, "outer_atoms_move_out_from_slab_middle_A": {"Mn": 0.05}, "moment_within_spheres_of_topmost_atoms_μB": {"Mn": 4.16}, "their_moment_within_spheres_in_the_crystal_μB": {"Mn": 3.17}}, "structure": {"cell": {"a": 5.029, "b": 5.391, "c": 7.217}, "sites": [["Zr", "4e", 0, 0.25, 0.6259], ["Mn", "4c", 0.25, 0.25, 0.25], ["Ir", "4a", 0, 0, 0]], "relaxed_in": "r²SCAN", "starting_structure": "a calculated one from the Alexandria database", "slab": {"atoms": 48, "thickness_A": 16.5, "surface_cell": {"a": 5.39, "b": 8.8, "gamma": 90.0}}}, "ground_state": {"method": "r²SCAN", "program": "dft", "energy_above_hull_meV_per_atom": 0, "magnetic_order": "antiferromagnetic"}, "notes_on_the_results": {"notes": ["Another cut of this face gives 2.21 J/m², as the mean of its two sides.", "Another cut of this face gives 2.3 J/m², as the mean of its two sides.", "The remaining notes are on the crystal's structure and ground state.", "In its magnetic order, a distortion shifts atoms by up to 0.03 Å, which is averaged out in the structure that is given."]}, "run_times": {"this_property": ["The learned potential PET-OMat, first guess at the structure, which DFT may not use (24 atoms): 12 s on 4 vCPUs (Intel Xeon).", "The learned potential PET-OMat, screening and relaxations of candidate slabs, 3 runs (at most 96 atoms): from 49 s (1 face) to 2.9 min (8 faces) on 16 vCPUs (AMD EPYC), summing to 5.6 min.", "r²SCAN relaxation in a fixed cell, 5 runs (spin-polarised, cell with vacuum): from 4.0 min (48 atoms, 28 k-points, 5 steps) to 20 min (48 atoms, 35 k-points, 9 steps) on 16 vCPUs, summing to 49 min.", "r²SCAN relaxation in a fixed cell (72 atoms, 16 k-points, spin-polarised, cell with vacuum, 8 steps): 16 s on one H100 GPU.", "r²SCAN relaxation in a fixed cell (96 atoms, 20 k-points, spin-polarised, cell with vacuum, 8 steps): 43 min on 32 vCPUs (Intel Xeon).", "r²SCAN single point, 7 runs (spin-polarised): from 2.5 min (24 atoms, 576 k-points) to 14 min (48 atoms, 66 k-points, cell with vacuum) on 16 vCPUs, summing to 41 min.", "r²SCAN single point, 3 runs (spin-polarised): from 7 s (24 atoms, 594 k-points) to 12 s (48 atoms, 77 k-points, cell with vacuum) on one H100 GPU, summing to 30 s.", "r²SCAN single point (96 atoms, 42 k-points, spin-polarised, cell with vacuum): 25 min on 32 vCPUs (Intel Xeon).", "Together these used 62 vCPU-hours and 46 s of an H100.", "These runs were for 7 cuts of its faces together."]}}